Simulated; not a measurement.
{"material": "amorphous Zr₀.₈Mg₀.₂O₁.₈ on GaN", "family": "amorphous insulators on GaN and silicon carbide", "design": {"channel": "GaN", "host": "Zr", "guest": "Mg", "share": 0.2, "nitrogen": 0}, "what": "one periodic stack of amorphous Zr₀.₈Mg₀.₂O₁.₈ and GaN(0001), with two interfaces", "formula": "Ga120Mg8Zr32H18N120O81", "method": "Quenched from the melt with the learned potential PET-MAD, and partly relaxed in r²SCAN with the channel's inner planes held. The barriers use this stack's line-up, HSE06 edges for the channel, and dielectric-dependent PBE0 edges for the vibrating glass. The channel is two mirrored halves, whose backs are capped with hydrogen and face each other across a gap.", "check_against_measurements": {"summary": "Barriers for holes were compared with 18 photoemission values from three groups, mostly of simple oxides on GaN. A change of insulator within one group's values was 0.63 eV off, against 1.03 eV for predicting no change, but among the metal oxides alone it was hardly better than predicting no change. Barriers for electrons failed the same check (1.6 eV off, no better than no change), and oxynitrides, the interface's own dipole and the other properties are unchecked.", "properties": {"barrier for holes": {"bar": "missed, with an error in a change of 0.63 eV, where 0.5 was allowed and predicting no change gives 1.03", "least_change_taken_as_resolved": "0.65 eV"}}, "failed": {"barrier for electrons": "an error in a change of 1.63 eV, against a bar of 0.50 and 1.60 for predicting no change"}}, "known_limit": "Against 12 measured cases on GaN and SiC, ten of this method's conduction edges were within about 0.8 eV, as often high as low. MgO's was about 3 eV too low, and that of an oxide of Al and Ti 1.5 eV too high. So a change in the barrier for electrons between insulators was no better than predicting none.", "caveats": ["By our own rule, a cell is partly crystallised if its cations' strongest Bragg peak is over half a perfect crystal's. Glassy ones have 0.15 to 0.4 of it, and some lie between.", "The hybrid's gaps of these glasses can miss those of real films by about 2 eV either way. Silica's is 9.9 eV against a measured 8.9 (Afanas'ev and Stesmans, 2000), and MgO's barriers on GaN are 2.3 eV for holes and 0.1 for electrons, against a measured 1.2 and 2.8 (Supardan and colleagues, 2019)."], "against_photoemission": "This very pair wasn't compared. In the check's ZrO₂ on GaN, the insulator's conduction edge over the channel's valence edge is 0.32 eV below one group's measured value, and the barrier for holes is 0.75 eV above one group's measured value. This design may miss by another amount.", "quench_ps": 13.8, "partly_crystallised": false, "strongest_bragg_peak_of_the_cations": 0.342, "barriers_ev": {"electrons": 1.855, "holes": 0.866}, "r2scan_gap_at_one_k_point_ev": 2.347, "largest_force_left_ev_angstrom": 0.095, "structure_from_learned_potential": {"lattice_angstrom": [[9.567, 5.524, 0.0], [-9.567, 5.524, 0.0], [0.0, 0.0, 46.548]], "sites_fractional": [["Ga", 0.9992, 0.4983, 0.602], ["Ga", 0.1703, 0.8326, 0.5949], ["Ga", 0.004, 0.9992, 0.6028], ["Ga", 0.1682, 0.3316, 0.6023], ["Ga", 0.3362, 0.6615, 0.6012], ["Ga", 0.3399, 0.1676, 0.6025], ["Ga", 0.503, 0.4983, 0.6013], ["Ga", 0.6716, 0.8329, 0.6033], ["Ga", 0.5041, 0.9983, 0.6028], ["Ga", 0.6677, 0.3317, 0.6044], ["Ga", 0.8335, 0.6628, 0.6024], ["Ga", 0.8389, 0.1659, 0.6056], ["N", 0.1692, 0.6646, 0.5886], ["N", 0.3377, 0.9995, 0.5882], ["N", 0.1704, 0.1651, 0.5892], ["N", 0.3343, 0.4954, 0.5879], ["N", 0.504, 0.8306, 0.5887], ["N", 0.5036, 0.3323, 0.5883], ["N", 0.6688, 0.6675, 0.5885], ["N", 0.8369, 0.9998, 0.5899], ["N", 0.6724, 0.1658, 0.5904], ["N", 0.8328, 0.497, 0.5889], ["N", 0.0018, 0.8313, 0.5888], ["N", 0.0008, 0.331, 0.5891], ["Ga", 0.1668, 0.6645, 0.5459], ["Ga", 0.3359, 0.002, 0.546], ["Ga", 0.1674, 0.1668, 0.5472], ["Ga", 0.3334, 0.4988, 0.5465], ["Ga", 0.5012, 0.8332, 0.547], ["Ga", 0.5011, 0.3335, 0.5469], ["Ga", 0.6665, 0.6672, 0.5469], ["Ga", 0.8332, 0.0005, 0.5476], ["Ga", 0.6685, 0.1673, 0.548], ["Ga", 0.8324, 0.499, 0.5471], ["Ga", 0.9982, 0.8331, 0.5462], ["Ga", 0.9995, 0.332, 0.5473], ["N", 0.0, 0.5, 0.5332], ["N", 0.1667, 0.8333, 0.5332], ["N", 0.0, 0.0, 0.5332], ["N", 0.1667, 0.3333, 0.5332], ["N", 0.3333, 0.6667, 0.5332], ["N", 0.3333, 0.1667, 0.5332], ["N", 0.5, 0.5, 0.5332], ["N", 0.6667, 0.8333, 0.5332], ["N", 0.5, 0.0, 0.5332], ["N", 0.6667, 0.3333, 0.5332], ["N", 0.8333, 0.6667, 0.5332], ["N", 0.8333, 0.1667, 0.5332], ["Ga", 0.0, 0.5, 0.4912], ["Ga", 0.1667, 0.8333, 0.4912], ["Ga", 0.0, 0.0, 0.4912], ["Ga", 0.1667, 0.3333, 0.4912], ["Ga", 0.3333, 0.6667, 0.4912], ["Ga", 0.3333, 0.1667, 0.4912], ["Ga", 0.5, 0.5, 0.4912], ["Ga", 0.6667, 0.8333, 0.4912], ["Ga", 0.5, 0.0, 0.4912], ["Ga", 0.6667, 0.3333, 0.4912], ["Ga", 0.8333, 0.6667, 0.4912], ["Ga", 0.8333, 0.1667, 0.4912], ["N", 0.1667, 0.6667, 0.4774], ["N", 0.3333, 1.0, 0.4774], ["N", 0.1667, 0.1667, 0.4774], ["N", 0.3333, 0.5, 0.4774], ["N", 0.5, 0.8333, 0.4774], ["N", 0.5, 0.3333, 0.4774], ["N", 0.6667, 0.6667, 0.4774], ["N", 0.8333, 1.0, 0.4774], ["N", 0.6667, 0.1667, 0.4774], ["N", 0.8333, 0.5, 0.4774], ["N", 0.0, 0.8333, 0.4774], ["N", 1.0, 0.3333, 0.4774], ["Ga", 0.1667, 0.6667, 0.4354], ["Ga", 0.3333, 1.0, 0.4354], ["Ga", 0.1667, 0.1667, 0.4354], ["Ga", 0.3333, 0.5, 0.4354], ["Ga", 0.5, 0.8333, 0.4354], ["Ga", 0.5, 0.3333, 0.4354], ["Ga", 0.6667, 0.6667, 0.4354], ["Ga", 0.8333, 1.0, 0.4354], ["Ga", 0.6667, 0.1667, 0.4354], ["Ga", 0.8333, 0.5, 0.4354], ["Ga", 0.0, 0.8333, 0.4354], ["Ga", 1.0, 0.3333, 0.4354], ["N", 0.0, 0.5, 0.4216], ["N", 0.1667, 0.8333, 0.4216], ["N", 0.0, 0.0, 0.4216], ["N", 0.1667, 0.3333, 0.4216], ["N", 0.3333, 0.6667, 0.4216], ["N", 0.3333, 0.1667, 0.4216], ["N", 0.5, 0.5, 0.4216], ["N", 0.6667, 0.8333, 0.4216], ["N", 0.5, 0.0, 0.4216], ["N", 0.6667, 0.3333, 0.4216], ["N", 0.8333, 0.6667, 0.4216], ["N", 0.8333, 0.1667, 0.4216], ["Ga", 0.0, 0.5, 0.3796], ["Ga", 0.1667, 0.8333, 0.3796], ["Ga", 0.0, 0.0, 0.3796], ["Ga", 0.1667, 0.3333, 0.3796], ["Ga", 0.3333, 0.6667, 0.3796], ["Ga", 0.3333, 0.1667, 0.3796], ["Ga", 0.5, 0.5, 0.3796], ["Ga", 0.6667, 0.8333, 0.3796], ["Ga", 0.5, 0.0, 0.3796], ["Ga", 0.6667, 0.3333, 0.3796], ["Ga", 0.8333, 0.6667, 0.3796], ["Ga", 0.8333, 0.1667, 0.3796], ["N", 0.1667, 0.6667, 0.3658], ["N", 0.3333, 1.0, 0.3658], ["N", 0.1667, 0.1667, 0.3658], ["N", 0.3333, 0.5, 0.3658], ["N", 0.5, 0.8333, 0.3658], ["N", 0.5, 0.3333, 0.3658], ["N", 0.6667, 0.6667, 0.3658], ["N", 0.8333, 1.0, 0.3658], ["N", 0.6667, 0.1667, 0.3658], ["N", 0.8333, 0.5, 0.3658], ["N", 0.0, 0.8333, 0.3658], ["N", 1.0, 0.3333, 0.3658], ["H", 0.3333, 1.0, 0.3439], ["H", 0.1667, 0.1667, 0.3439], ["H", 0.3333, 0.5, 0.3439], ["H", 0.5, 0.8333, 0.3439], ["H", 0.6667, 0.6667, 0.3439], ["H", 0.6667, 0.1667, 0.3439], ["H", 0.8333, 0.5, 0.3439], ["H", 0.0, 0.8333, 0.3439], ["H", 1.0, 0.3333, 0.3439], ["Ga", 0.996, 0.5028, 0.0007], ["Ga", 0.1719, 0.84, 0.9989], ["Ga", 0.9993, 0.9997, 0.0], ["Ga", 0.1675, 0.3345, 0.0074], ["Ga", 0.3369, 0.6693, 0.0015], ["Ga", 0.3347, 0.171, 0.0018], ["Ga", 0.5024, 0.4986, 0.9987], ["Ga", 0.6688, 0.8375, 0.9992], ["Ga", 0.503, 0.0051, 0.9984], ["Ga", 0.6633, 0.3332, 0.0004], ["Ga", 0.8342, 0.6692, 0.9979], ["Ga", 0.8333, 0.1718, 0.0001], ["N", 0.1674, 0.6684, 0.0134], ["N", 0.3369, 0.0045, 0.0138], ["N", 0.1634, 0.1658, 0.0149], ["N", 0.3363, 0.5006, 0.0141], ["N", 0.5025, 0.8371, 0.0135], ["N", 0.5003, 0.3363, 0.015], ["N", 0.6663, 0.6687, 0.0128], ["N", 0.8347, 0.0041, 0.0133], ["N", 0.6671, 0.1695, 0.0145], ["N", 0.8304, 0.5023, 0.0137], ["N", 0.0026, 0.8347, 0.0133], ["N", 0.0016, 0.3379, 0.0141], ["Ga", 0.1666, 0.6673, 0.0555], ["Ga", 0.3342, 0.9999, 0.0555], ["Ga", 0.166, 0.1646, 0.057], ["Ga", 0.336, 0.5017, 0.0566], ["Ga", 0.5014, 0.835, 0.0555], ["Ga", 0.5007, 0.3342, 0.0562], ["Ga", 0.6671, 0.6671, 0.0549], ["Ga", 0.8333, 0.0002, 0.0554], ["Ga", 0.666, 0.1667, 0.0557], ["Ga", 0.8322, 0.5007, 0.0555], ["Ga", 0.0003, 0.8327, 0.0552], ["Ga", 0.9983, 0.3337, 0.0566], ["N", 0.0, 0.5, 0.0695], ["N", 0.1667, 0.8333, 0.0695], ["N", 0.0, 0.0, 0.0695], ["N", 0.1667, 0.3333, 0.0695], ["N", 0.3333, 0.6667, 0.0695], ["N", 0.3333, 0.1667, 0.0695], ["N", 0.5, 0.5, 0.0695], ["N", 0.6667, 0.8333, 0.0695], ["N", 0.5, 0.0, 0.0695], ["N", 0.6667, 0.3333, 0.0695], ["N", 0.8333, 0.6667, 0.0695], ["N", 0.8333, 0.1667, 0.0695], ["Ga", 0.0, 0.5, 0.1116], ["Ga", 0.1667, 0.8333, 0.1116], ["Ga", 0.0, 0.0, 0.1116], ["Ga", 0.1667, 0.3333, 0.1116], ["Ga", 0.3333, 0.6667, 0.1116], ["Ga", 0.3333, 0.1667, 0.1116], ["Ga", 0.5, 0.5, 0.1116], ["Ga", 0.6667, 0.8333, 0.1116], ["Ga", 0.5, 0.0, 0.1116], ["Ga", 0.6667, 0.3333, 0.1116], ["Ga", 0.8333, 0.6667, 0.1116], ["Ga", 0.8333, 0.1667, 0.1116], ["N", 0.1667, 0.6667, 0.1253], ["N", 0.3333, 1.0, 0.1253], ["N", 0.1667, 0.1667, 0.1253], ["N", 0.3333, 0.5, 0.1253], ["N", 0.5, 0.8333, 0.1253], ["N", 0.5, 0.3333, 0.1253], ["N", 0.6667, 0.6667, 0.1253], ["N", 0.8333, 1.0, 0.1253], ["N", 0.6667, 0.1667, 0.1253], ["N", 0.8333, 0.5, 0.1253], ["N", 0.0, 0.8333, 0.1253], ["N", 1.0, 0.3333, 0.1253], ["Ga", 0.1667, 0.6667, 0.1674], ["Ga", 0.3333, 1.0, 0.1674], ["Ga", 0.1667, 0.1667, 0.1674], ["Ga", 0.3333, 0.5, 0.1674], ["Ga", 0.5, 0.8333, 0.1674], ["Ga", 0.5, 0.3333, 0.1674], ["Ga", 0.6667, 0.6667, 0.1674], ["Ga", 0.8333, 1.0, 0.1674], ["Ga", 0.6667, 0.1667, 0.1674], ["Ga", 0.8333, 0.5, 0.1674], ["Ga", 0.0, 0.8333, 0.1674], ["Ga", 1.0, 0.3333, 0.1674], ["N", 0.0, 0.5, 0.1811], ["N", 0.1667, 0.8333, 0.1811], ["N", 0.0, 0.0, 0.1811], ["N", 0.1667, 0.3333, 0.1811], ["N", 0.3333, 0.6667, 0.1811], ["N", 0.3333, 0.1667, 0.1811], ["N", 0.5, 0.5, 0.1811], ["N", 0.6667, 0.8333, 0.1811], ["N", 0.5, 0.0, 0.1811], ["N", 0.6667, 0.3333, 0.1811], ["N", 0.8333, 0.6667, 0.1811], ["N", 0.8333, 0.1667, 0.1811], ["Ga", 0.0, 0.5, 0.2232], ["Ga", 0.1667, 0.8333, 0.2232], ["Ga", 0.0, 0.0, 0.2232], ["Ga", 0.1667, 0.3333, 0.2232], ["Ga", 0.3333, 0.6667, 0.2232], ["Ga", 0.3333, 0.1667, 0.2232], ["Ga", 0.5, 0.5, 0.2232], ["Ga", 0.6667, 0.8333, 0.2232], ["Ga", 0.5, 0.0, 0.2232], ["Ga", 0.6667, 0.3333, 0.2232], ["Ga", 0.8333, 0.6667, 0.2232], ["Ga", 0.8333, 0.1667, 0.2232], ["N", 0.1667, 0.6667, 0.2369], ["N", 0.3333, 1.0, 0.2369], ["N", 0.1667, 0.1667, 0.2369], ["N", 0.3333, 0.5, 0.2369], ["N", 0.5, 0.8333, 0.2369], ["N", 0.5, 0.3333, 0.2369], ["N", 0.6667, 0.6667, 0.2369], ["N", 0.8333, 1.0, 0.2369], ["N", 0.6667, 0.1667, 0.2369], ["N", 0.8333, 0.5, 0.2369], ["N", 0.0, 0.8333, 0.2369], ["N", 1.0, 0.3333, 0.2369], ["H", 0.3333, 1.0, 0.2588], ["H", 0.1667, 0.1667, 0.2588], ["H", 0.3333, 0.5, 0.2588], ["H", 0.5, 0.8333, 0.2588], ["H", 0.6667, 0.6667, 0.2588], ["H", 0.6667, 0.1667, 0.2588], ["H", 0.8333, 0.5, 0.2588], ["H", 0.0, 0.8333, 0.2588], ["H", 1.0, 0.3333, 0.2588], ["Zr", 0.589, 0.4687, 0.7353], ["O", 0.5065, 0.3889, 0.7811], ["O", 0.4042, 0.6344, 0.905], ["O", 0.3432, 0.0666, 0.8061], ["Zr", 0.4817, 0.8092, 0.6624], ["O", 0.688, 0.9105, 0.7642], ["O", 0.2055, 0.1949, 0.767], ["O", 0.0055, 0.0003, 0.9602], ["O", 0.6588, 0.2313, 0.7982], ["O", 0.7907, 0.9715, 0.9075], ["O", 0.8333, 0.201, 0.9617], ["Mg", 0.9096, 0.7095, 0.7667], ["O", 0.2356, 0.3977, 0.8127], ["O", 0.0455, 0.1821, 0.8627], ["Zr", 0.6979, 0.0512, 0.9338], ["O", 0.6658, 0.7031, 0.9087], ["Mg", 0.3218, 0.6159, 0.7209], ["O", 0.1923, 0.4786, 0.6911], ["Zr", 0.0129, 0.3728, 0.6668], ["O", 0.5238, 0.0133, 0.9595], ["O", 0.8171, 0.6627, 0.6408], ["O", 0.1277, 0.5121, 0.9106], ["O", 0.4697, 0.613, 0.7906], ["Mg", 0.6163, 0.511, 0.8149], ["O", 0.5248, 0.0934, 0.8588], ["Zr", 0.496, 0.3297, 0.9347], ["O", 0.0011, 0.4983, 0.6408], ["O", 0.3751, 0.8035, 0.6967], ["O", 0.8376, 0.234, 0.7601], ["O", 0.648, 0.3355, 0.9612], ["Zr", 0.7338, 0.1905, 0.7218], ["O", 0.8494, 0.2902, 0.849], ["Zr", 0.3975, 0.942, 0.8335], ["O", 0.1952, 0.8289, 0.8488], ["Zr", 0.2621, 0.4353, 0.8979], ["Zr", 0.1549, 0.6323, 0.7746], ["O", 0.9939, 0.5835, 0.8607], ["O", 0.7718, 0.0288, 0.7084], ["O", 0.0475, 0.087, 0.6974], ["Zr", 0.5837, 0.8162, 0.8839], ["O", 0.5048, 0.4984, 0.6411], ["O", 0.6183, 0.4605, 0.692], ["O", 0.2705, 0.0064, 0.7524], ["Zr", 0.8437, 0.8411, 0.9338], ["O", 0.4467, 0.4186, 0.8994], ["O", 0.3455, 0.6454, 0.6403], ["Zr", 0.6901, 0.2731, 0.8704], ["O", 0.6898, 0.3552, 0.7467], ["O", 0.5283, 0.9267, 0.9079], ["O", 0.8752, 0.1672, 0.646], ["Zr", 0.3374, 0.4552, 0.6691], ["O", 0.9796, 0.9204, 0.757], ["Mg", 0.8167, 0.3642, 0.94], ["O", 0.3367, 0.6541, 0.9619], ["O", 0.542, 0.9437, 0.8069], ["Zr", 0.9247, 0.9741, 0.865], ["O", 0.6478, 0.4149, 0.8489], ["Zr", 0.8065, 0.8816, 0.7357], ["Zr", 0.5028, 0.2471, 0.6727], ["Zr", 0.7326, 0.0822, 0.7907], ["O", 0.7318, 0.9125, 0.8533], ["O", 0.6813, 0.4143, 0.9059], ["O", 0.0112, 0.9967, 0.6422], ["O", 0.0256, 0.9409, 0.8284], ["Zr", 0.172, 0.653, 0.9431], ["O", 0.914, 0.1393, 0.8086], ["Zr", 0.0248, 0.3062, 0.8333], ["O", 0.4918, 0.966, 0.6409], ["O", 0.3319, 0.7729, 0.7494], ["O", 0.8175, 0.5837, 0.8022], ["O", 0.538, 0.593, 0.8482], ["Zr", 0.8344, 0.4118, 0.7814], ["O", 0.804, 0.8147, 0.6932], ["Zr", 0.1743, 0.0897, 0.9307], ["O", 0.3487, 0.1519, 0.6413], ["Zr", 0.3806, 0.9546, 0.7217], ["O", 0.8371, 0.697, 0.9592], ["O", 0.3236, 0.1979, 0.9638], ["O", 0.5515, 0.121, 0.6964], ["O", 0.9674, 0.5751, 0.755], ["O", 0.6772, 0.8479, 0.9587], ["Mg", 0.507, 0.6601, 0.9416], ["O", 0.2626, 0.0144, 0.6965], ["Mg", 0.183, 0.0887, 0.6649], ["O", 0.6822, 0.84, 0.645], ["Mg", 0.3815, 0.959, 0.928], ["O", 0.0165, 0.4617, 0.8017], ["O", 0.0123, 0.9406, 0.9043], ["Zr", 0.2251, 0.136, 0.7247], ["O", 0.4973, 0.6464, 0.6856], ["Zr", 0.4853, 0.1881, 0.7726], ["O", 0.5462, 0.0629, 0.7505], ["O", 0.4181, 0.4905, 0.7335], ["Mg", 0.4813, 0.796, 0.7775], ["Zr", 0.1403, 0.9951, 0.7908], ["O", 0.7358, 0.6738, 0.745], ["O", 0.2057, 0.4986, 0.7561], ["Zr", 0.3741, 0.598, 0.8287], ["Zr", 0.9774, 0.7188, 0.8354], ["O", 0.4954, 0.4913, 0.959], ["O", 0.9861, 0.5135, 0.961], ["O", 0.2976, 0.7109, 0.8072], ["O", 0.8724, 0.332, 0.6969], ["O", 0.4082, 0.7719, 0.857], ["Zr", 0.8745, 0.0051, 0.6709], ["O", 0.366, 0.1259, 0.9163], ["O", 0.3195, 0.2772, 0.6861], ["O", 0.4369, 0.2473, 0.7317], ["O", 0.2017, 0.8442, 0.96], ["O", 0.1696, 0.3405, 0.6421], ["Zr", 0.1883, 0.6671, 0.8747], ["Zr", 0.3167, 0.4145, 0.7726], ["O", 0.7421, 0.2182, 0.9092], ["O", 0.1801, 0.2625, 0.9223], ["O", 0.6419, 0.3128, 0.6431], ["O", 0.2288, 0.786, 0.9091], ["Zr", 0.6784, 0.6415, 0.6681], ["Zr", 0.648, 0.5451, 0.8796], ["O", 0.839, 0.7254, 0.8623], ["O", 0.2076, 0.4898, 0.8594], ["O", 0.0859, 0.7899, 0.7921]]}, "structure_after_r2scan": {"lattice_angstrom": [[9.567, 5.524, 0.0], [-9.567, 5.524, 0.0], [0.0, 0.0, 46.548]], "sites_fractional": [["Ga", 0.9979, 0.4984, 0.6023], ["Ga", 0.1692, 0.8327, 0.5956], ["Ga", 0.0014, 0.9987, 0.603], ["Ga", 0.1665, 0.332, 0.6027], ["Ga", 0.3353, 0.6619, 0.6018], ["Ga", 0.3373, 0.1666, 0.6025], ["Ga", 0.5005, 0.4974, 0.6019], ["Ga", 0.669, 0.8323, 0.6036], ["Ga", 0.5026, 0.9977, 0.6031], ["Ga", 0.6659, 0.3312, 0.6044], ["Ga", 0.8316, 0.6623, 0.6029], ["Ga", 0.8371, 0.1656, 0.6053], ["N", 0.1682, 0.6646, 0.5888], ["N", 0.3366, 0.9992, 0.5882], ["N", 0.1682, 0.1651, 0.5893], ["N", 0.3329, 0.4957, 0.5881], ["N", 0.5023, 0.8301, 0.5886], ["N", 0.5016, 0.3318, 0.5884], ["N", 0.6668, 0.6666, 0.5888], ["N", 0.8347, 0.9991, 0.5897], ["N", 0.6706, 0.1654, 0.5903], ["N", 0.8314, 0.4969, 0.5889], ["N", 0.0003, 0.8308, 0.589], ["N", 0.9996, 0.3314, 0.5891], ["Ga", 0.1669, 0.6646, 0.5462], ["Ga", 0.3358, 0.0019, 0.5462], ["Ga", 0.1671, 0.167, 0.5474], ["Ga", 0.3333, 0.4989, 0.5468], ["Ga", 0.501, 0.8331, 0.5472], ["Ga", 0.5008, 0.3336, 0.547], ["Ga", 0.6662, 0.667, 0.5472], ["Ga", 0.8329, 0.0003, 0.5476], ["Ga", 0.6682, 0.1672, 0.548], ["Ga", 0.8322, 0.499, 0.5473], ["Ga", 0.9981, 0.833, 0.5464], ["Ga", 0.9995, 0.3321, 0.5474], ["N", 0.0, 0.5, 0.5332], ["N", 0.1667, 0.8333, 0.5332], ["N", 0.0, 0.0, 0.5332], ["N", 0.1667, 0.3333, 0.5332], ["N", 0.3333, 0.6667, 0.5332], ["N", 0.3333, 0.1667, 0.5332], ["N", 0.5, 0.5, 0.5332], ["N", 0.6667, 0.8333, 0.5332], ["N", 0.5, 0.0, 0.5332], ["N", 0.6667, 0.3333, 0.5332], ["N", 0.8333, 0.6667, 0.5332], ["N", 0.8333, 0.1667, 0.5332], ["Ga", 0.0, 0.5, 0.4912], ["Ga", 0.1667, 0.8333, 0.4912], ["Ga", 0.0, 0.0, 0.4912], ["Ga", 0.1667, 0.3333, 0.4912], ["Ga", 0.3333, 0.6667, 0.4912], ["Ga", 0.3333, 0.1667, 0.4912], ["Ga", 0.5, 0.5, 0.4912], ["Ga", 0.6667, 0.8333, 0.4912], ["Ga", 0.5, 0.0, 0.4912], ["Ga", 0.6667, 0.3333, 0.4912], ["Ga", 0.8333, 0.6667, 0.4912], ["Ga", 0.8333, 0.1667, 0.4912], ["N", 0.1667, 0.6667, 0.4774], ["N", 0.3333, 1.0, 0.4774], ["N", 0.1667, 0.1667, 0.4774], ["N", 0.3333, 0.5, 0.4774], ["N", 0.5, 0.8333, 0.4774], ["N", 0.5, 0.3333, 0.4774], ["N", 0.6667, 0.6667, 0.4774], ["N", 0.8333, 1.0, 0.4774], ["N", 0.6667, 0.1667, 0.4774], ["N", 0.8333, 0.5, 0.4774], ["N", 0.0, 0.8333, 0.4774], ["N", 1.0, 0.3333, 0.4774], ["Ga", 0.1667, 0.6667, 0.4354], ["Ga", 0.3333, 1.0, 0.4354], ["Ga", 0.1667, 0.1667, 0.4354], ["Ga", 0.3333, 0.5, 0.4354], ["Ga", 0.5, 0.8333, 0.4354], ["Ga", 0.5, 0.3333, 0.4354], ["Ga", 0.6667, 0.6667, 0.4354], ["Ga", 0.8333, 1.0, 0.4354], ["Ga", 0.6667, 0.1667, 0.4354], ["Ga", 0.8333, 0.5, 0.4354], ["Ga", 0.0, 0.8333, 0.4354], ["Ga", 1.0, 0.3333, 0.4354], ["N", 0.0, 0.5, 0.4216], ["N", 0.1667, 0.8333, 0.4216], ["N", 0.0, 0.0, 0.4216], ["N", 0.1667, 0.3333, 0.4216], ["N", 0.3333, 0.6667, 0.4216], ["N", 0.3333, 0.1667, 0.4216], ["N", 0.5, 0.5, 0.4216], ["N", 0.6667, 0.8333, 0.4216], ["N", 0.5, 0.0, 0.4216], ["N", 0.6667, 0.3333, 0.4216], ["N", 0.8333, 0.6667, 0.4216], ["N", 0.8333, 0.1667, 0.4216], ["Ga", 0.0, 0.5, 0.3796], ["Ga", 0.1667, 0.8333, 0.3796], ["Ga", 0.0, 0.0, 0.3796], ["Ga", 0.1667, 0.3333, 0.3796], ["Ga", 0.3333, 0.6667, 0.3796], ["Ga", 0.3333, 0.1667, 0.3796], ["Ga", 0.5, 0.5, 0.3796], ["Ga", 0.6667, 0.8333, 0.3796], ["Ga", 0.5, 0.0, 0.3796], ["Ga", 0.6667, 0.3333, 0.3796], ["Ga", 0.8333, 0.6667, 0.3796], ["Ga", 0.8333, 0.1667, 0.3796], ["N", 0.1667, 0.6667, 0.3658], ["N", 0.3333, 1.0, 0.3658], ["N", 0.1667, 0.1667, 0.3658], ["N", 0.3333, 0.5, 0.3658], ["N", 0.5, 0.8333, 0.3658], ["N", 0.5, 0.3333, 0.3658], ["N", 0.6667, 0.6667, 0.3658], ["N", 0.8333, 1.0, 0.3658], ["N", 0.6667, 0.1667, 0.3658], ["N", 0.8333, 0.5, 0.3658], ["N", 0.0, 0.8333, 0.3658], ["N", 1.0, 0.3333, 0.3658], ["H", 0.3333, 1.0, 0.3439], ["H", 0.1667, 0.1667, 0.3439], ["H", 0.3333, 0.5, 0.3439], ["H", 0.5, 0.8333, 0.3439], ["H", 0.6667, 0.6667, 0.3439], ["H", 0.6667, 0.1667, 0.3439], ["H", 0.8333, 0.5, 0.3439], ["H", 0.0, 0.8333, 0.3439], ["H", 1.0, 0.3333, 0.3439], ["Ga", 0.9931, 0.5022, 0.0009], ["Ga", 0.1694, 0.839, 0.9992], ["Ga", 0.996, 0.9986, 0.9997], ["Ga", 0.1658, 0.334, 0.0069], ["Ga", 0.3334, 0.6684, 0.0017], ["Ga", 0.3304, 0.1703, 0.0013], ["Ga", 0.4997, 0.4985, 0.999], ["Ga", 0.6653, 0.8368, 0.999], ["Ga", 0.4999, 0.0047, 0.9983], ["Ga", 0.66, 0.3326, 0.9999], ["Ga", 0.8314, 0.6689, 0.9976], ["Ga", 0.8302, 0.1705, 0.9994], ["N", 0.1645, 0.6676, 0.0138], ["N", 0.3343, 0.0047, 0.0137], ["N", 0.1599, 0.1647, 0.0149], ["N", 0.3341, 0.5004, 0.0143], ["N", 0.4996, 0.8368, 0.0135], ["N", 0.4971, 0.3351, 0.0147], ["N", 0.6643, 0.6688, 0.0128], ["N", 0.8318, 0.0033, 0.0131], ["N", 0.665, 0.1694, 0.0142], ["N", 0.8272, 0.5017, 0.0136], ["N", 1.0, 0.8341, 0.0132], ["N", 0.999, 0.3366, 0.0138], ["Ga", 0.1662, 0.6673, 0.0556], ["Ga", 0.3341, 0.0002, 0.0553], ["Ga", 0.1656, 0.1645, 0.0567], ["Ga", 0.3355, 0.5014, 0.0565], ["Ga", 0.5011, 0.8351, 0.0554], ["Ga", 0.5003, 0.3339, 0.0559], ["Ga", 0.6669, 0.6672, 0.0548], ["Ga", 0.8329, 0.0002, 0.0552], ["Ga", 0.6657, 0.1668, 0.0555], ["Ga", 0.8315, 0.5006, 0.0553], ["Ga", 0.9998, 0.8327, 0.055], ["Ga", 0.998, 0.3335, 0.0563], ["N", 0.0, 0.5, 0.0695], ["N", 0.1667, 0.8333, 0.0695], ["N", 0.0, 0.0, 0.0695], ["N", 0.1667, 0.3333, 0.0695], ["N", 0.3333, 0.6667, 0.0695], ["N", 0.3333, 0.1667, 0.0695], ["N", 0.5, 0.5, 0.0695], ["N", 0.6667, 0.8333, 0.0695], ["N", 0.5, 0.0, 0.0695], ["N", 0.6667, 0.3333, 0.0695], ["N", 0.8333, 0.6667, 0.0695], ["N", 0.8333, 0.1667, 0.0695], ["Ga", 0.0, 0.5, 0.1116], ["Ga", 0.1667, 0.8333, 0.1116], ["Ga", 0.0, 0.0, 0.1116], ["Ga", 0.1667, 0.3333, 0.1116], ["Ga", 0.3333, 0.6667, 0.1116], ["Ga", 0.3333, 0.1667, 0.1116], ["Ga", 0.5, 0.5, 0.1116], ["Ga", 0.6667, 0.8333, 0.1116], ["Ga", 0.5, 0.0, 0.1116], ["Ga", 0.6667, 0.3333, 0.1116], ["Ga", 0.8333, 0.6667, 0.1116], ["Ga", 0.8333, 0.1667, 0.1116], ["N", 0.1667, 0.6667, 0.1253], ["N", 0.3333, 1.0, 0.1253], ["N", 0.1667, 0.1667, 0.1253], ["N", 0.3333, 0.5, 0.1253], ["N", 0.5, 0.8333, 0.1253], ["N", 0.5, 0.3333, 0.1253], ["N", 0.6667, 0.6667, 0.1253], ["N", 0.8333, 1.0, 0.1253], ["N", 0.6667, 0.1667, 0.1253], ["N", 0.8333, 0.5, 0.1253], ["N", 0.0, 0.8333, 0.1253], ["N", 1.0, 0.3333, 0.1253], ["Ga", 0.1667, 0.6667, 0.1674], ["Ga", 0.3333, 1.0, 0.1674], ["Ga", 0.1667, 0.1667, 0.1674], ["Ga", 0.3333, 0.5, 0.1674], ["Ga", 0.5, 0.8333, 0.1674], ["Ga", 0.5, 0.3333, 0.1674], ["Ga", 0.6667, 0.6667, 0.1674], ["Ga", 0.8333, 1.0, 0.1674], ["Ga", 0.6667, 0.1667, 0.1674], ["Ga", 0.8333, 0.5, 0.1674], ["Ga", 0.0, 0.8333, 0.1674], ["Ga", 1.0, 0.3333, 0.1674], ["N", 0.0, 0.5, 0.1811], ["N", 0.1667, 0.8333, 0.1811], ["N", 0.0, 0.0, 0.1811], ["N", 0.1667, 0.3333, 0.1811], ["N", 0.3333, 0.6667, 0.1811], ["N", 0.3333, 0.1667, 0.1811], ["N", 0.5, 0.5, 0.1811], ["N", 0.6667, 0.8333, 0.1811], ["N", 0.5, 0.0, 0.1811], ["N", 0.6667, 0.3333, 0.1811], ["N", 0.8333, 0.6667, 0.1811], ["N", 0.8333, 0.1667, 0.1811], ["Ga", 0.0, 0.5, 0.2232], ["Ga", 0.1667, 0.8333, 0.2232], ["Ga", 0.0, 0.0, 0.2232], ["Ga", 0.1667, 0.3333, 0.2232], ["Ga", 0.3333, 0.6667, 0.2232], ["Ga", 0.3333, 0.1667, 0.2232], ["Ga", 0.5, 0.5, 0.2232], ["Ga", 0.6667, 0.8333, 0.2232], ["Ga", 0.5, 0.0, 0.2232], ["Ga", 0.6667, 0.3333, 0.2232], ["Ga", 0.8333, 0.6667, 0.2232], ["Ga", 0.8333, 0.1667, 0.2232], ["N", 0.1667, 0.6667, 0.2369], ["N", 0.3333, 1.0, 0.2369], ["N", 0.1667, 0.1667, 0.2369], ["N", 0.3333, 0.5, 0.2369], ["N", 0.5, 0.8333, 0.2369], ["N", 0.5, 0.3333, 0.2369], ["N", 0.6667, 0.6667, 0.2369], ["N", 0.8333, 1.0, 0.2369], ["N", 0.6667, 0.1667, 0.2369], ["N", 0.8333, 0.5, 0.2369], ["N", 0.0, 0.8333, 0.2369], ["N", 1.0, 0.3333, 0.2369], ["H", 0.3333, 1.0, 0.2588], ["H", 0.1667, 0.1667, 0.2588], ["H", 0.3333, 0.5, 0.2588], ["H", 0.5, 0.8333, 0.2588], ["H", 0.6667, 0.6667, 0.2588], ["H", 0.6667, 0.1667, 0.2588], ["H", 0.8333, 0.5, 0.2588], ["H", 0.0, 0.8333, 0.2588], ["H", 1.0, 0.3333, 0.2588], ["Zr", 0.5678, 0.4617, 0.7355], ["O", 0.484, 0.383, 0.7807], ["O", 0.3833, 0.629, 0.9058], ["O", 0.3218, 0.0617, 0.8062], ["Zr", 0.4772, 0.8102, 0.6636], ["O", 0.6646, 0.9036, 0.7639], ["O", 0.186, 0.1899, 0.7667], ["O", 0.9957, 0.9965, 0.96], ["O", 0.639, 0.2274, 0.7978], ["O", 0.775, 0.9647, 0.9064], ["O", 0.8244, 0.1951, 0.961], ["Mg", 0.8889, 0.7044, 0.7665], ["O", 0.2131, 0.3917, 0.8129], ["O", 0.0211, 0.1763, 0.8625], ["Zr", 0.6851, 0.0479, 0.9327], ["O", 0.6482, 0.698, 0.9093], ["Mg", 0.3001, 0.6125, 0.7217], ["O", 0.183, 0.4774, 0.6909], ["Zr", 0.004, 0.3696, 0.6668], ["O", 0.5148, 0.0122, 0.9594], ["O", 0.8117, 0.6596, 0.6411], ["O", 0.1082, 0.5065, 0.9106], ["O", 0.4499, 0.6057, 0.7916], ["Mg", 0.5946, 0.5092, 0.814], ["O", 0.502, 0.0889, 0.8591], ["Zr", 0.4843, 0.3268, 0.9349], ["O", 0.9972, 0.499, 0.641], ["O", 0.3653, 0.8015, 0.6972], ["O", 0.8168, 0.2295, 0.7594], ["O", 0.6416, 0.3341, 0.9606], ["Zr", 0.7166, 0.185, 0.721], ["O", 0.8268, 0.2884, 0.8485], ["Zr", 0.375, 0.937, 0.8339], ["O", 0.1719, 0.8225, 0.8487], ["Zr", 0.2428, 0.4305, 0.8978], ["Zr", 0.1327, 0.6295, 0.775], ["O", 0.9689, 0.5801, 0.8613], ["O", 0.75, 0.0202, 0.707], ["O", 0.0372, 0.0952, 0.6966], ["Zr", 0.5619, 0.8071, 0.8833], ["O", 0.4973, 0.4948, 0.6415], ["O", 0.6061, 0.4587, 0.6921], ["O", 0.2523, 0.0027, 0.7527], ["Zr", 0.8303, 0.8364, 0.9335], ["O", 0.4274, 0.4139, 0.9006], ["O", 0.3429, 0.6479, 0.6409], ["Zr", 0.6673, 0.2698, 0.8701], ["O", 0.6709, 0.3528, 0.7464], ["O", 0.5122, 0.9203, 0.9081], ["O", 0.8697, 0.1668, 0.6454], ["Zr", 0.3314, 0.4555, 0.6702], ["O", 0.9558, 0.9147, 0.7574], ["Mg", 0.8118, 0.3586, 0.9402], ["O", 0.3282, 0.6493, 0.9624], ["O", 0.5184, 0.94, 0.8066], ["Zr", 0.9007, 0.9677, 0.8649], ["O", 0.6215, 0.4109, 0.8483], ["Zr", 0.7842, 0.8738, 0.7357], ["Zr", 0.4956, 0.2496, 0.6719], ["Zr", 0.7082, 0.0767, 0.79], ["O", 0.7084, 0.9079, 0.8528], ["O", 0.6605, 0.4089, 0.9048], ["O", 0.0021, 0.9933, 0.6422], ["O", 0.0032, 0.9352, 0.828], ["Zr", 0.1652, 0.6501, 0.9431], ["O", 0.8893, 0.1363, 0.8082], ["Zr", 0.0009, 0.3005, 0.8334], ["O", 0.4883, 0.9642, 0.641], ["O", 0.309, 0.7695, 0.7495], ["O", 0.7953, 0.5786, 0.8019], ["O", 0.5123, 0.595, 0.8505], ["Zr", 0.8135, 0.4076, 0.781], ["O", 0.7972, 0.8146, 0.6932], ["Zr", 0.1597, 0.0891, 0.93], ["O", 0.3402, 0.1478, 0.6412], ["Zr", 0.3614, 0.9506, 0.7219], ["O", 0.8309, 0.6958, 0.959], ["O", 0.3112, 0.1976, 0.9637], ["O", 0.5337, 0.119, 0.696], ["O", 0.9475, 0.5707, 0.7546], ["O", 0.6687, 0.8462, 0.9587], ["Mg", 0.4953, 0.6548, 0.9414], ["O", 0.2381, 0.0039, 0.697], ["Mg", 0.1731, 0.0858, 0.6649], ["O", 0.6766, 0.8381, 0.6447], ["Mg", 0.3676, 0.9557, 0.9283], ["O", 0.995, 0.4593, 0.8016], ["O", 0.9978, 0.9395, 0.904], ["Zr", 0.2099, 0.134, 0.7244], ["O", 0.4945, 0.6471, 0.6858], ["Zr", 0.4636, 0.1821, 0.7729], ["O", 0.5285, 0.0595, 0.7502], ["O", 0.3928, 0.4785, 0.7329], ["Mg", 0.4588, 0.7893, 0.7779], ["Zr", 0.1194, 0.9905, 0.7908], ["O", 0.7138, 0.6671, 0.7448], ["O", 0.1869, 0.4969, 0.7565], ["Zr", 0.3497, 0.593, 0.8292], ["Zr", 0.9552, 0.7143, 0.8352], ["O", 0.4889, 0.4898, 0.9595], ["O", 0.9809, 0.5105, 0.9614], ["O", 0.2772, 0.7067, 0.8073], ["O", 0.8606, 0.3246, 0.6964], ["O", 0.3846, 0.767, 0.8574], ["Zr", 0.8647, 0.0037, 0.6709], ["O", 0.3512, 0.1228, 0.9165], ["O", 0.3104, 0.2735, 0.6856], ["O", 0.4197, 0.2406, 0.7317], ["O", 0.1977, 0.8399, 0.9604], ["O", 0.166, 0.3424, 0.6423], ["Zr", 0.1635, 0.6608, 0.8749], ["Zr", 0.2939, 0.4087, 0.773], ["O", 0.7254, 0.2147, 0.9087], ["O", 0.1594, 0.2601, 0.9226], ["O", 0.6374, 0.3114, 0.6428], ["O", 0.2119, 0.7816, 0.9091], ["Zr", 0.6736, 0.6409, 0.6684], ["Zr", 0.6264, 0.5409, 0.8796], ["O", 0.8159, 0.7217, 0.8619], ["O", 0.184, 0.4851, 0.8594], ["O", 0.0646, 0.7847, 0.792]]}, "definitions": "The barrier for holes is the channel's valence edge less the insulator's, and that for electrons is the insulator's conduction edge less the channel's. By our own rule, the glass's valence edge passes over one filled level for every 20 anions, which in oxides usually puts it 0.2 to 0.7 eV under the highest, and with nitrogen can put it further. Its conduction edge passes over up to as many empty levels that are spread over fewer than ten atoms.", "run_times": ["r²SCAN and HSE06 on the channel's crystal (4 atoms): 11 s on 16 vCPUs (Intel Xeon).", "melt, quench and vibrations of the glass with PET-MAD, 6 runs (98 atoms): 1,348 to 2,539 s each on 4 vCPUs (AMD EPYC).", "r²SCAN relaxation of the glass in the DFT code, 6 runs (98 atoms): 128 to 372 s each on 16 vCPUs (AMD EPYC, Intel Xeon).", "levels of the glass in the DFT code, once with HSE06 and twice with dielectric-dependent PBE0, 6 runs (98 atoms): 221 to 658 s each on 16 vCPUs (AMD EPYC, Intel Xeon).", "melt and quench of the insulator on the channel with PET-MAD, 10 runs (289 atoms): 617 to 16,300 s each on 16 vCPUs (AMD EPYC, Intel Xeon).", "r²SCAN relaxation of the stack in the DFT code, 10 runs (379 atoms): 373 to 605 s each on 16 vCPUs (AMD EPYC, Intel Xeon)."]}